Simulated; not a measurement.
{"formula": "CdCr2O4", "space_group": "Fd-3m", "property": "the electronic and static permittivities, Born charges and optical vibrations at Γ", "method": {"name": "the dielectric response, starting from the crystal as relaxed in PBE0", "program": "our DFT code", "as_run": ["Our DFT code calculated the response to a field and the vibrations at Γ by perturbation theory in PBE0, for the relaxed crystal, in its magnetic order and averaged over that order's domains. The force constants come from a coarser k-mesh than usual, on which soft polar vibrations come out too soft."], "in_general": "Perturbation theory gives the electronic permittivity and, except in most magnets, the Born charges. Where it can't take the ground state's functional, another stands in. Harmonic vibrations give the ions' part. Against measurements, r²SCAN's electronic permittivity was typically 5% off (HSE06's 2%), at worst 31% high or 66% low, and the top frequency 3%. Across 120 crystals, r²SCAN's static permittivity was typically 4% off below 20, and 21% above. Our DFT code gives the electrons' response and force constants. A repeat uses VASP. Our own scripts take slopes where runs give only forces or Berry phases, impose symmetry and sum rules, find the modes, and apply Gonze and Lee's formulas."}, "caution": "Some of these results are doubtful; see the notes after them.", "values": {"electronic_permittivity": null, "static_permittivity": null, "refractive_index": null, "birefringence": null, "lowest_optical_vibration_at_Γ_in_cm⁻¹": null, "highest_vibration_at_Γ_without_the_longitudinal_shift_in_cm⁻¹": null, "highest_vibration_at_Γ_with_the_longitudinal_shift_in_cm⁻¹": null}, "structure": {"origin_choice": 2, "cell": {"a": 8.597}, "sites": [["Cd", "8a", 0.125, 0.125, 0.125], ["Cr", "16d", 0.5, 0.5, 0.5], ["O", "32e", 0.2686, 0.2686, 0.2686]], "relaxed_in": "PBE0", "starting_structure": "a measured one from the Crystallography Open Database"}, "notes_on_the_results": {"notes": ["Our DFT code calculated the response to a field and the vibrations at Γ by perturbation theory in PBE0, for the relaxed crystal, in its magnetic order and averaged over that order's domains. The force constants come from a coarser k-mesh than usual, on which soft polar vibrations come out too soft.", "This tool's values are printed only as calculated, and are too unsure to count as results. The response to a field didn't converge with the k-points of our usual mesh, and a run on a finer one gave no result.", "Electronic permittivity ε∞, with the ions held: 4.43. Well below the gap and above the vibrations, the mean gives a refractive index of 2.105.", "Born charges in e, as means over directions: Cd +2.38, Cr +3.10 (principal values +2.39, +2.39 and +4.52), O −2.15.", "Static permittivity, with the ions free and the cell held: 9.79. Of the 5.36 that the ions add to the mean, 3.11 comes from the vibration at 458 cm⁻¹ (kinetic energy 68% O and 32% Cr), 0.87 from that at 369 cm⁻¹ (84% Cr) and 0.80 from that at 155 cm⁻¹ (53% Cd, 31% Cr and 16% O). The polar vibrations' mean frequency, weighted by what each adds and taken over inverse squares, is 309 cm⁻¹.", "Optical vibrations at Γ, without the longitudinal shift, in cm⁻¹: 135 (×3), 155* (×3), 208 (×3), 312 (×2), 369* (×3), 404 (×3), 421 (×3), 447 (×2), 458* (×3), 469, 470 (×2), 500 (×3), 603* (×3), 606 (×3), 672, 706. Those marked * are infrared-active. The lowest one's kinetic energy is 97% Cd, and the highest one's 100% O. With the field that a long polar wave brings, the polar vibrations reach 698 cm⁻¹ at most, so the highest frequency is still the 706 of one that isn't polar."], "on_the_method": {"caveats": ["This tool's values are printed only as calculated, and are too unsure to count as results."]}}, "run_times": {"this_calculation": ["Our DFT code, PBE0 DFPT Γ-point phonons with their ground state (28 atoms, 18 k-points, spin-polarised): 53 min on 32 vCPUs (AMD EPYC).", "Our DFT code, PBE0 single point (28 atoms, 18 k-points, spin-polarised): 1.9 min on 16 vCPUs (AMD EPYC).", "Our DFT code, PBE0 DFPT permittivity and Born charges with their ground state (28 atoms, 18 k-points, spin-polarised): 18 min on 32 vCPUs (Intel Xeon).", "Our DFT code, PBE0 DFPT permittivity and Born charges with their ground state, unfinished (28 atoms, 64 k-points, spin-polarised): 10 h on 32 vCPUs (AMD EPYC).", "Together these used 359 vCPU-hours."]}}